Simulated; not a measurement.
{"formula": "TlBr", "space_group": "Pm-3m", "property": "an error bar on a formation energy", "method": {"name": "BEEF-vdW's ensemble, starting from the crystal as relaxed in r²SCAN+rVV10", "program": "VASP 6.6.1", "settings": {"compare": "elements"}, "run_in": "BEEF-vdW", "as_run": ["Energies in BEEF-vdW, by VASP. Each spread is one standard deviation over its ensemble of functionals, with the structures and densities held.", "The crystal was relaxed again in BEEF-vdW, and its volume grew by 13.3%."], "by_quantity": ["formation energy: BEEF-vdW, with its ensemble's spread"], "in_general": "The crystal, its elements and competing phases are relaxed in BEEF-vdW, a trained functional with an ensemble of variants (Wellendorff et al., 2012). Of our 124 nonmagnetic compounds, 65% had a measured enthalpy within one spread. BEEF-vdW's formation enthalpies were 0.18 eV per atom too shallow for insulators, 0.12 for carbides, nitrides and borides, and about right for intermetallics. The spread misses errors that all variants share, as in NiO. VASP gives the energies, their parts, forces and stresses, and ASE makes the ensemble's members from the parts. Our own scripts step the structures to their minima, take differences between phases, and work out the members' spread and shares."}, "notes": ["Energies in BEEF-vdW, by VASP. Each spread is one standard deviation over its ensemble of functionals, with the structures and densities held.", "It wasn't set against any competing phase."], "caution": "Some of these results are doubtful; see the notes after them.", "values": {"formation_energy_in_BEEF-vdW_in_eV_per_atom": "-0.918 (relaxed again to a volume 13% larger than its ground state's)", "spread_of_the_formation_energy_over_BEEF-vdW's_ensemble_in_eV_per_atom": "0.115 (relaxed again to a volume 13% larger than its ground state's)"}, "structure": {"cell": {"a": 3.946}, "sites": [["Tl", "1a", 0, 0, 0], ["Br", "1b", 0.5, 0.5, 0.5]], "relaxed_in": "r²SCAN+rVV10", "starting_structure": "a measured one from the Crystallography Open Database"}, "notes_on_the_results": {"notes": ["The crystal was relaxed again in BEEF-vdW, and its volume grew by 13.3%.", "Formation energy: −0.918 eV per atom, with a spread of 0.115, from hcp Tl (space group P6_3/mmc) and solid Br₂ (space group Cmce).", "In BEEF-vdW the crystal relaxed again to a volume 13% larger than its ground state's. So a difference from a value for the ground state's structure may be partly the structure's."], "on_the_method": {"uncertainty_of_the_calculation": {"formation energy": "0.11 eV per atom"}}}, "run_times": {"this_calculation": ["VASP, BEEF-vdW single point (2 atoms, 5×5×5 k-mesh, light settings): 10 s on 16 vCPUs (AMD EPYC).", "The learned potential PET-OMat, finite-difference Hessian to precondition DFT's relaxation, 2 runs (2 atoms): 10 to 12 s each on 4 vCPUs (AMD EPYC).", "VASP, BEEF-vdW relaxation, 2 runs (2 atoms): 40 s (250 k-points, 3 steps) and 47 s (5×5×5 k-mesh, 5 steps) on 16 vCPUs (AMD EPYC).", "VASP, BEEF-vdW single point with its error ensemble, 3 runs: from 11 s (2 atoms, 250 k-points) to 32 s (2 atoms, 2,250 k-points) on 16 vCPUs (AMD EPYC), summing to 73 s.", "Together these used 47 vCPU-minutes."]}}